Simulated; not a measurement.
{"formula": "Au4Ga2Sn5", "space_group": "C2/m", "property": "plasma frequency and Fermi velocity", "method": {"name": "r²SCAN", "program": "The DFT code and BoltzTraP2 26.3.1", "known_error": "In our tests on 28 metals, its plasma frequencies missed the measured ones by 13% in the median and were mostly too high, most of all in the magnets Fe and FeSn, at 1.7 and 2.6 times the measured."}, "notes": ["BoltzTraP2 interpolated the bands from 10451 irreducible k-points. The sums over the Fermi surface are at 300 K, without spin–orbit coupling. The plasma frequency is Drude's, unscreened. All electrons are taken to have one mean free path λ, which isn't calculated. Correlations that make electrons heavier are left out.", "The remaining notes are on the crystal's structure and ground state.", "r²SCAN puts grey tin, the reference for Sn, about 0.1 eV per atom too far below white tin, the metal (against the real difference in Mehl et al., arXiv:2010.07168). So a metal's formation energy can be about 0.1 eV too high for each Sn atom, as our fit to measured intermetallics also finds, with a wide scatter. That changes its energy above the hull only where elemental Sn is a competing phase."], "structure": {"cell": {"a": 15.705, "b": 3.935, "c": 10.029, "beta": 126.86}, "sites": [["Au", "4i", 0.168, 0, 0.7547], ["Au", "4i", 0.4002, 0, 0.6837], ["Ga", "4i", 0.0421, 0, 0.4156], ["Sn", "2a", 0, 0, 0], ["Sn", "4i", 0.2426, 0, 0.3332], ["Sn", "4i", 0.37, 0, 0.0791]], "relaxed_in": "r²SCAN", "starting_structure": "a calculated one from the Alexandria database"}, "values": {"plasma_frequency_eV": 6.68, "rms_fermi_velocity_1e5_m_per_s": 9.78, "resistivity_times_mean_free_path_1e-16_ohm_m2": 11.4, "lowest_plasma_frequency_eV": 6.32, "highest_plasma_frequency_eV": 7.16, "resistivity_times_mean_free_path_along_best_axis_1e-16_ohm_m2": 10.1, "resistivity_times_mean_free_path_along_worst_axis_1e-16_ohm_m2": 12.4}, "ground_state": {"method": "r²SCAN", "program": "dft", "energy_above_hull_meV_per_atom": 77, "magnetic_order": "none"}, "notes_on_the_results": {"notes": ["The plasma frequency is 7.16 eV along b, 6.54 at 25° from [101] and 6.32 at 5° from [10−1], with a root mean square of 6.68. On their own k-mesh, these sums have 0.40 states per eV and atom at the Fermi level.", "The resistivity times λ is 10.1 × 10⁻¹⁶ Ω m² along b, 12.1 at 10° from the normal to the bc plane and 12.4 at 10° from c, with a harmonic mean of 11.4.", "The remaining notes are on the crystal's structure and ground state.", "The crystal's relaxation began in space group P-1 with 11 atoms in the primitive cell, and ended within 0.03 Å of the higher symmetry of space group C2/m."]}, "run_times": {"this_property": ["r²SCAN single point with band energies, 20 runs (11 atoms, 220 k-points): from 14 s (bands at 320 k-points) to 94 s (bands at 1,161 k-points) on 16 vCPUs, summing to 15 min.", "BoltzTraP2, band interpolation and Boltzmann transport, 3 runs (11 atoms, 9 bands): from 8 s (170 irreducible k-points) to 16 s (1,251 irreducible k-points) on 4 vCPUs (AMD EPYC), summing to 33 s.", "BoltzTraP2, band interpolation and Boltzmann transport, 2 runs (11 atoms, 9 bands): 35 s (3,530 irreducible k-points) and 6.3 min (10,451 irreducible k-points) on 32 vCPUs (AMD EPYC).", "Together these used 7.6 vCPU-hours."]}}